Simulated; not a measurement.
{"formula": "PrGa6", "space_group": "P4/nbm", "property": "electric field gradients and quadrupole couplings", "method": {"name": "r²SCAN", "program": "our DFT code", "known_error": "In our tests on 74 crystals, 83 quadrupole couplings of various elements lay typically 10% from the measured ones, and within 25% four times in five, though small ones can be far off."}, "notes": ["The gradients are for atoms at rest. Vzz is the tensor's principal value of largest size. A coupling is the size of eQVzz/h, for the isotope's tabulated quadrupole moment Q (Stone, IAEA, INDC(NDS)-0833, 2021). A site's number counts its element's sites in the structure's order.", "In our tests on five metals of lanthanides with 4f in the core, each relaxed in both codes, our DFT code's and VASP's gradients at atoms other than the lanthanide and Pt differed by up to a quarter, and small ones and their asymmetries by more.", "Any hyperfine field from the 4f moments of Pr is left out.", "The remaining notes are on the crystal's structure and ground state.", "Pr is calculated as trivalent, with its 4f electrons held in the core, so their moment and levels are left out. Its PAW file is pslibrary's, regenerated with an added f projector that was set by agreement with VASP."], "caution": "Some of these results are doubtful; see the notes after them.", "structure": {"origin_choice": 2, "cell": {"a": 6.043, "c": 7.62}, "sites": [["Pr", "2c", 0.75, 0.25, 0], ["Ga", "4g", 0.25, 0.25, 0.1612], ["Ga", "8m", 0.0381, 0.9619, 0.3447]], "relaxed_in": "r²SCAN", "starting_structure": "a calculated one from the Materials Project"}, "values": {"sites": {"Pr": {"Vzz_1e21_V_per_m2": null}, "Ga1": {"Vzz_1e21_V_per_m2": -0.51, "asymmetry": 0.0, "Vzz_axis": "along c (towards a neighbouring Ga)", "isotope": "69Ga", "quadrupole_coupling_size_MHz": 2.11, "highest_NQR_line_MHz": 1.05}, "Ga2": {"Vzz_1e21_V_per_m2": -9.98, "asymmetry": 0.53, "Vzz_axis": "towards a neighbouring Ga", "isotope": "69Ga", "quadrupole_coupling_size_MHz": 41.3, "highest_NQR_line_MHz": 21.6}}}, "ground_state": {"method": "r²SCAN", "program": "our DFT code", "energy_above_hull_meV_per_atom": 0, "magnetic_order_without_4f_moments": "none"}, "notes_on_the_results": {"notes": ["In 10²¹ V/m², Vzz comes out as −2.79 (asymmetry 0.00) at Pr. That isn't given as a value, since the 4f electrons are frozen as a round shell, which leaves out their own gradient.", "At Ga1, a coarser mesh of k-points changes the gradient by 11%.", "By Löwdin's projections, Ga1's p orbital along the axis of Vzz holds 0.76 electrons, and the two across it 0.77 each on average; Ga2's p orbital along the axis of Vzz holds 0.78 electrons, and the two across it 0.58 each on average. These counts move charge from anions to cations, so they compare only between sites with like neighbours, and to about 0.03 electron. In our tests an imbalance of under 0.2 electron followed the gradient poorly."]}, "run_times": {"this_property": ["Our DFT code, r²SCAN single point with electric field gradients (14 atoms, 720 k-points): 16 s on 16 vCPUs (AMD EPYC).", "Our DFT code, r²SCAN single point with electric field gradients (14 atoms, 320 k-points): 28 s on 4 vCPUs (AMD EPYC).", "Our DFT code, r²SCAN single point (14 atoms, 320 k-points): 42 s on 4 vCPUs (AMD EPYC).", "Together these used 8.9 vCPU-minutes."]}}